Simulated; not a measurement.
{"formula": "Y4ZnN3", "space_group": "P6_3/mmc", "property": "magnetic moments under pressure", "method": {"name": "r²SCAN, from cells of slightly less and more volume with the shape and atoms relaxed, at 0 K", "program": "dft", "known_error": "In our tests of r²SCAN on three strongly magnetic metals, the net moment's fall with pressure was within 12% of the measured one in two of them, but three times too small in YFe₂, and in 29 crystals whose d ln m/d ln V was 1 or more, another meta-GGA found no magnetic order in half, and typically differed by a factor of two in the rest."}, "caution": "The crystal's structure or ground state is in some doubt; see the notes after the results.", "values": {"log_moment_slope_with_log_volume": -1.22, "hydrostatic_bulk_modulus_GPa": 110}, "structure": {"cell": {"a": 3.477, "c": 26.244}, "sites": [["Y", "4e", 0, 0, 0.1582], ["Y", "4f", "1/3", "2/3", 0.0525], ["Zn", "2c", "1/3", "2/3", 0.25], ["N", "2a", 0, 0, 0], ["N", "4f", "1/3", "2/3", 0.6097]], "relaxed_in": "r²SCAN", "starting_structure": "a calculated one from the Open Quantum Materials Database"}, "ground_state": {"method": "r²SCAN", "program": "dft", "energy_above_hull_meV_per_atom": 97, "magnetic_order": "ferromagnetic", "kind_of_order_is_decided_in_this_method": false}, "notes_on_the_results": {"notes": ["With 2% less and more volume (steps of 0.02 in ln V), and the shape and atoms relaxed, in the same magnetic order, the pressure changes by +2.30 and −2.11 GPa, which is a bulk modulus of 110 GPa. Each 1% of volume changes a by 0.29% and c by 0.42%.", "The integral of the spin density's size, which is 0.09 μB per atom, changes by +2.76% when squeezed and by −2.14% when stretched, so d ln m/d ln V is −1.22. The net moment changes by +0.013 and −0.006 μB per formula unit.", "The remaining notes are on the crystal's structure and ground state.", "The magnetic order is undecided, since a rougher run with opposed spins, which are slight within the atomic spheres, ended near or below parallel spins and wasn't followed up. DFT often gives a metal weak moments that the real one lacks, so this one's may not be real."]}, "run_times": {"this_property": ["r²SCAN relaxation in a fixed cell, 5 runs (16 atoms, 392 k-points, spin-polarised): from 27 s (2 steps) to 53 s (4 steps) on 16 vCPUs (AMD EPYC), summing to 3.3 min."]}}